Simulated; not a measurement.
{"formula": "Ge2O3F2", "space_group": "P-1", "property": "refractive index and optical absorption", "method": {"name": "r²SCAN by independent particles, moved to HSE06's gap, without excitons, local fields, phonons or spin–orbit coupling", "program": "dft", "known_error": "In our tests on 54 crystals with direct gaps over 1.2 eV, it missed the refractive index measured below the gap by 3% on average, while Abbe numbers were about a quarter too high, and absorption near the edge was often only half the measured."}, "notes": ["The onsets share the error of HSE06's gap. In our tests on 31 oxides and halides of Zn, Cd, Ga, In, Ge, Sn or Sb, HSE06's gap was nearly always narrower than the measured one, by 0.55 eV on average.", "The remaining notes are on the crystal's structure and ground state.", "The gap in r²SCAN is typically 20 to 30% too narrow, by our tests."], "structure": {"cell": {"a": 4.57, "b": 5.103, "c": 6.405, "alpha": 101.47, "beta": 109.45, "gamma": 93.33}, "sites": [["Ge", "2i", 0.088, 0.2324, 0.19], ["Ge", "2i", 0.4093, 0.2987, 0.7919], ["O", "2i", 0.1234, 0.1164, 0.8959], ["O", "2i", 0.2873, 0.6262, 0.9039], ["O", "2i", 0.3206, 0.5421, 0.303], ["F", "2i", 0.0981, 0.2371, 0.4977], ["F", "2i", 0.4757, 0.0324, 0.294]], "relaxed_in": "r²SCAN", "starting_structure": "a calculated one from the Open Quantum Materials Database"}, "values": {"refractive_index_at_long_wavelengths": 1.8, "electronic_permittivity": 3.22, "refractive_index_at_589_nm": 1.82, "refractive_index_at_589_nm_by_polarisation": {"at 57° from a": 1.78, "at 34° from c": 1.81, "at 31° from b": 1.87}, "birefringence_at_long_wavelengths": 0.095, "birefringence_at_589_nm": 0.098, "abbe_number": 45, "onset_of_direct_absorption_at_1_per_μm_eV": 3.82, "onset_above_band_gap_eV": 0.35, "onset_of_direct_absorption_at_10_per_μm_eV": 5.68, "direct_absorption_at_589_nm_per_μm": 0, "efficiency_of_an_ideal_solar_cell_0.5_μm_thick_by_direct_absorption_percent": 0.2}, "ground_state": {"method": "r²SCAN", "program": "dft", "energy_above_hull_meV_per_atom": 89, "magnetic_order": "none"}, "notes_on_the_results": {"notes": ["Every transition is moved up by 1.20 eV, which makes the least direct gap 3.75 eV, as in HSE06. The band gap in HSE06 is 3.47 eV, and without phonons nothing is absorbed between the two.", "The transition across r²SCAN's least direct gap, at Γ, is weak: its Kane energy 2|p|²/m is 0.81 eV, as a mean over polarisations. The first transition at that point whose mean Kane energy is 1 eV or more lies 0.63 eV higher.", "Some polarisation reaches 1 per μm at 3.75 eV, and at 4.79 eV all of them do, a spread of 1.04 eV. The first polarisation lies at 46° from c and the last at 35° from b, 89° apart."]}, "run_times": {"this_property": ["HSE06 single point with band energies (14 atoms, 75 k-points, bands at 8 k-points): 21 s on 16 vCPUs (AMD EPYC).", "r²SCAN single point with independent-particle optics (14 atoms, 120 k-points, 60-point k-mesh for the optics, 95 bands, k·p interpolation between the k-points): 43 s on 4 vCPUs (AMD EPYC).", "r²SCAN single point with independent-particle optics (14 atoms, 120 k-points, 1 k-point for the optics, 21 empty bands): 19 s on 4 vCPUs (AMD EPYC).", "Together these used 9.7 vCPU-minutes."]}}